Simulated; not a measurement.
{"material": "amorphous Ga₁₇Se₅₅Te₂₈", "nominal_atomic_percent": {"Ga": 17.0, "Se": 55.0, "Te": 28.0}, "how_its_cells_were_made": "A learned potential (a NEP) cooled 6 melts of about 100 atoms (starting temperature 1200 K) at 0.7 K/ps, under 0.3 GPa, and another, PET-MAD, annealed them. VASP, in r²SCAN+rVV10 without spin, then relaxed each glass's atoms and volume at 0 K. The melts were cooled under a load, which was chosen to bring six trial glasses near their measured densities. So fast a quench leaves more disorder than a real glass has, and the composition may really crystallise or unmix.", "cell": "Number 5 of 6. One cell's values scatter about the glass's.", "atoms_in_the_cell": {"Ga": 16, "Se": 53, "Te": 27}, "structure": {"method": "A learned potential's quench, last relaxed in r²SCAN+rVV10 by our DFT code.", "cubic_cell_side_angstrom": 14.356, "positions_angstrom": {"Ga": [[11.95, 11.04, 12.16], [8.98, 9.41, 13.05], [12.19, 9.1, 1.1], [8.02, 13.32, 3.4], [5.62, 10.81, 5.15], [10.09, 7.03, 4.56], [10.5, 3.93, 6.75], [9.43, 4.36, 2.39], [10.15, 12.28, 0.92], [10.87, 2.07, 10.02], [11.54, 13.55, 9.28], [8.6, 1.79, 7.92], [9.27, 8.99, 1.89], [8.6, 1.16, 0.9], [11.85, 0.56, 13.04], [8.69, 12.36, 6.35]], "Se": [[4.41, 4.55, 6.3], [0.92, 1.74, 11.32], [3.75, 13.94, 3.0], [6.74, 14.24, 1.67], [1.55, 9.48, 5.82], [0.58, 11.43, 3.03], [3.87, 8.57, 10.93], [11.08, 8.59, 6.09], [8.82, 5.75, 6.31], [9.56, 3.83, 9.04], [12.51, 1.23, 8.42], [14.15, 7.78, 0.92], [9.32, 0.19, 9.72], [7.19, 14.28, 5.53], [9.69, 1.93, 5.79], [12.18, 6.14, 9.08], [2.19, 1.57, 7.42], [13.44, 0.72, 0.47], [13.3, 9.06, 11.64], [10.3, 2.21, 2.13], [11.18, 9.65, 3.17], [5.06, 13.12, 5.79], [6.2, 1.86, 7.87], [11.06, 12.5, 6.07], [11.72, 11.52, 8.14], [7.63, 12.02, 8.44], [12.32, 11.38, 0.18], [1.35, 11.2, 10.47], [5.41, 9.01, 6.78], [9.84, 10.57, 11.22], [8.21, 10.79, 0.64], [4.99, 10.09, 2.91], [13.97, 10.51, 4.92], [3.99, 4.62, 1.91], [7.0, 8.11, 12.62], [11.28, 5.67, 3.09], [7.64, 4.26, 4.16], [1.16, 3.86, 13.83], [2.84, 13.08, 10.38], [11.45, 2.75, 12.18], [8.0, 8.01, 3.69], [10.38, 13.32, 3.03], [4.19, 11.23, 14.1], [2.01, 12.76, 6.43], [6.68, 6.43, 9.32], [2.75, 0.28, 0.96], [8.44, 5.17, 0.29], [12.77, 13.24, 11.43], [10.36, 7.84, 0.0], [7.94, 6.38, 11.33], [7.92, 11.06, 4.42], [12.85, 4.31, 6.54], [9.65, 13.98, 13.58]], "Te": [[0.85, 9.09, 13.34], [4.27, 6.17, 10.21], [1.44, 13.71, 4.25], [2.6, 9.6, 8.92], [0.81, 7.02, 6.09], [14.28, 7.64, 8.8], [1.18, 3.26, 3.54], [6.53, 13.92, 12.09], [3.76, 6.92, 0.65], [7.22, 9.55, 8.55], [4.64, 3.22, 14.08], [4.46, 1.32, 11.49], [13.33, 3.22, 0.77], [3.64, 2.53, 4.77], [0.62, 5.52, 11.98], [2.82, 8.83, 2.41], [5.88, 3.17, 10.01], [14.09, 3.64, 10.01], [6.26, 6.13, 2.99], [7.5, 3.08, 13.63], [1.95, 12.43, 14.26], [5.35, 11.51, 11.83], [2.03, 4.0, 8.31], [3.66, 6.52, 4.9], [13.4, 2.32, 4.95], [10.03, 7.51, 8.13], [0.93, 0.16, 9.28]]}}, "density": {"method": "The volume that VASP's r²SCAN+rVV10 gave after the learned potential's quench.", "known_error": "It was about 4% under the measured density in 32 chalcogenide glasses and films.", "g_per_cm3": 4.91}, "thermal_conductivity": {"method": "Calculated by the harmonic theory of Allen and Feldman, in r²SCAN+rVV10 without spin, by our plane-wave PAW DFT code. That relaxed the cell's atoms again at its volume, to 0.003 eV/Å, and found its force constants by perturbation theory, at 420 eV and Γ. They were interpolated to 4×4×4 wavevectors, with the long-ranged forces of the Born charges. A mode's diffusivity sums its couplings to the others by the heat flux, and we gave that sum's delta function a Gaussian's standard deviation of 0.35 meV, which is four spacings of the lower half of the modes. The modes have Bose–Einstein statistics, and the structure is frozen at every temperature. Anharmonicity, the long free paths of sound waves, any electrons' heat and a film's interfaces are left out.", "known_error": "It usually reads low, and it failed its check on changes. For about 35 chalcogenide glasses and films at room temperature, it gave a median of about 0.75 of the measured value, and 0.6 to 1.15 for eight in ten. Most bulk selenides read about 0.7, as did Ge₂Sb₂Te₅, the best-measured film, while one laboratory's films and two Te-rich glasses mostly read high. It followed the changes among bulk Ge–Ga–Se glasses, but among like tellurides it did worse than assuming none. Other temperatures are unchecked, and many such glasses soften or crystallise below 600 K.", "at_300_k_w_per_m_k": 0.143, "along_x_y_and_z_at_300_k_w_per_m_k": [0.122, 0.164, 0.143], "by_temperature_w_per_m_k": {"100 K": 0.131, "150 K": 0.138, "200 K": 0.141, "250 K": 0.142, "300 K": 0.143, "400 K": 0.144, "500 K": 0.144, "600 K": 0.145}}, "dielectric_response": {"method": "Perturbation theory in r²SCAN+rVV10 by our DFT code, on one shifted k-point, with the ions' part from the harmonic modes at Γ. One soft mode can dominate that part in a cell.", "known_error": "These weren't checked against measurements, and defect levels in a quenched cell's gap can inflate them. In 99 chalcogenide cells the electronic constant was a median 6% above that of a method in VASP, and the static one 9%. In this cell, the program warned that the k-points may be too few for this response.", "electronic_dielectric_constant": 10.3, "static_dielectric_constant": 23.3, "mean_born_charges_e": {"Ga": 2.57, "Se": -1.26, "Te": 0.95}}, "run_times": ["r²SCAN+rVV10 relaxation, perturbation theory with a field and Allen–Feldman sums in our DFT code (96 atoms): 3,210 s on 16 vCPUs (AMD EPYC)."]}